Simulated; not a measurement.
{"formula": "Ac3OsBr3", "space_group": "P2_1/m", "property": "Bader charges", "method": {"name": "r²SCAN+rVV10, with Bader's analysis of the density", "program": "our DFT code", "known_error": "In our tests on over 100 crystals, our DFT code's and VASP's mean charges of an element differed by 0.01 e in the median, and by about 0.3 e at most, in perchlorates, where our DFT code's match a calculation with all the electrons."}, "notes": ["Sites are numbered by element in the order of the structure's list, and are given only where an element's atoms differ by 0.05 e or more.", "A Bader charge is not an oxidation state: in a salt it's usually smaller, and in an alloy it also counts how the atoms share the space.", "Our own script averages the atoms' charges, and gives any maximum of the density on a bond between two like atoms of a non-metal or metalloid to those atoms.", "Electrons between the atoms, as in an electride, count as an atom's unless the density has a maximum there.", "The values leave out spin–orbit coupling."], "caution": "The crystal's structure or ground state is in some doubt; see the notes after the results.", "values": {"mean_charges_e": {"Ac": 1.61, "Os": -2.42, "Br": -0.81}, "charges_of_unlike_sites_e": {"Ac1": 1.45, "Ac2": 1.74, "Ac3": 1.65, "Br1": -0.81, "Br2": -0.85, "Br3": -0.76}, "mean_basin_volumes_Å3": {"Ac": 28.6, "Os": 37.0, "Br": 41.9}}, "structure": {"cell": {"a": 9.295, "b": 4.439, "c": 12.544, "beta": 96.89}, "sites": [["Ac", "2e", 0.0936, 0.25, 0.3912], ["Ac", "2e", 0.1412, 0.25, 0.8525], ["Ac", "2e", 0.6612, 0.25, 0.3681], ["Os", "2e", 0.1262, 0.25, 0.6321], ["Br", "2e", 0.1039, 0.25, 0.1184], ["Br", "2e", 0.6165, 0.25, 0.6262], ["Br", "2e", 0.6176, 0.25, 0.1097]], "relaxed_in": "r²SCAN+rVV10", "starting_structure": "a calculated one from the Alexandria database"}, "ground_state": {"method": "r²SCAN+rVV10", "program": "our DFT code", "energy_above_hull_meV_per_atom": 7, "magnetic_order": "none"}, "notes_on_the_results": {"notes": ["The basins leave out 3% of the cell, where the density is under 0.001 electrons per bohr³.", "The remaining notes are on the crystal's structure and ground state.", "Another structure of this formula, one built by analogy with a form of Pr₃OsBr₃, in space group I4_132, lies 5 meV per atom below the crystal.", "The ground state's bands, in r²SCAN+rVV10, touch or overlap only slightly, and that functional can close a real gap."]}, "run_times": {"this_property": ["Our DFT code, r²SCAN+rVV10 single point with Bader charges (14 atoms, 84 k-points): 24 s on 16 vCPUs (Intel Xeon)."]}}